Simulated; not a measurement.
{"formula": "Zr2CrFe3", "space_group": "P6_3/mmc", "property": "relaxed structure and formation energy", "method": {"name": "r²SCAN", "program": "dft", "known_error": "On magnetic metals in our tests, it missed measured formation enthalpies by 0.08 eV per atom and volumes by 2% on average. Its competing phases and elements may have used any of our builds. Put on one zero, their energies agreed within 0.13 meV per atom in nine of ten, but about one magnetic run in fifty ended in another state."}, "notes": ["A learned potential took the relaxation's first steps, and DFT finished it. No distortion of lower symmetry was looked for, except any that an order of spins or orbitals brings, so the crystal may be unstable against one.", "The hull is built from a list of measured and predicted phases of these elements, in the same method. Most of those were relaxed by a learned potential and then loosely by DFT, which in a few left the potential's cell as it was.", "In our tests the cohesive energies of 22 transition metals missed by 0.4 eV per atom on average, and a compound carries its elements' errors in proportion.", "The states at the Fermi level are averaged over about 0.1 eV.", "The relaxed crystal is itself among the listed phases, one from the Materials Project.", "r²SCAN puts the magnetic metals Cr, Fe and Co too low in energy beside many of their compounds, so one that has been made can seem unstable, most of all where that element is among its competing phases. In our tests, the formation energies of CoSb, Co₂P, Zr₂Co, HfCo₂, FeGe, FeSi and Cr₃Si lay about 0.1 to 0.2 eV per atom above measured ones, but those of Pt's alloys with Cr or Fe (CrPt₃, FePt, FePt₃ and Fe₃Pt) lay about as far below.", "r²SCAN can give a metal moments that are too large, or that the real one lacks, and can choose the wrong order."], "caution": "Some of these results are doubtful; see the notes after them.", "structure": {"cell": {"a": 5.013, "c": 8.284}, "sites": [["Zr", "4f", "1/3", "2/3", 0.0638], ["Cr", "2a", 0, 0, 0], ["Fe", "6h", 0.8308, 0.6616, 0.25]], "relaxed_in": "r²SCAN", "before_relaxation": {"source": "a calculated one from the Materials Project", "space_group": "P6_3/mmc", "cell": {"a": 4.983, "c": 8.073}, "sites": [["Zr", "4f", "1/3", "2/3", 0.0627], ["Cr", "2a", 0, 0, 0], ["Fe", "6h", 0.8322, 0.6644, 0.25]]}}, "values": {"formation_energy_eV_per_atom": -0.059, "energy_above_hull_meV_per_atom": 91, "cohesive_energy_eV_per_atom": 4.87, "band_gap_eV": 0.0, "states_at_fermi_level_per_eV_per_atom": 0.81, "unenhanced_sommerfeld_coefficient_mJ_per_K2_per_mol_of_atoms": 1.92, "density_g_per_cm3": 7.41, "volume_Å3_per_atom": 15.02, "magnetic_order": "antiferromagnetic", "kind_of_order_is_decided_in_this_method": true, "net_moment_μB_per_formula_unit": 0.0, "dimensions_of_bonding": 3, "is_polar": false, "nearest_neighbours_Å": {"Fe–Fe": 2.47, "Cr–Fe": 2.54, "Zr–Cr": 2.94}, "neighbours": {"Zr": "3 Cr at 2.94 Å, 9 Fe (6 at 2.94 and 3 at 2.96 Å) and 4 Zr (3 at 3.08 and 1 at 3.09 Å)", "Cr": "6 Fe at 2.54 Å and 6 Zr at 2.94 Å [icosahedron]", "Fe": "4 Fe (2 at 2.47 and 2 at 2.54 Å), 2 Cr at 2.54 Å and 6 Zr (4 at 2.94 and 2 at 2.96 Å) [icosahedron]"}, "lowest_mixture_of_other_formulas": [{"formula": "ZrFe2", "space_group": "Fd-3m", "share_of_atoms": 0.75, "formation_energy_eV_per_atom": -0.199, "structure_is_from": "the Materials Project"}, {"formula": "Cr", "share_of_atoms": 0.167}, {"formula": "Zr", "share_of_atoms": 0.083}], "energy_above_that_mixture_meV_per_atom": 91}, "notes_on_the_results": {"notes": ["The formation energy is relative to ω-Zr (lower in r²SCAN than its usual form), antiferromagnetic bcc Cr and ferromagnetic bcc Fe.", "Another structure of this formula, one from the Materials Project in space group Amm2, lies 33 meV per atom below the crystal. That structure has a formation energy of −0.092 eV per atom and 15.3 Å³ per atom, and is listed with 12 atoms in its primitive cell. On its own mesh of k-points, that structure's gap is zero in r²SCAN.", "In its magnetic order, a distortion shifts atoms by up to 0.02 Å, which is averaged out in the structure that is given."]}, "run_times": {"relaxation_and_ground_state": ["The learned potential PET-OMat, first guess at the structure, which DFT may not use (12 atoms): 12 s on 4 vCPUs (AMD EPYC).", "r²SCAN single point (12 atoms, 75 k-points, spin-polarised): 3.2 min on 4 vCPUs (Intel Xeon).", "r²SCAN relaxation, 7 runs (spin-polarised): from 9 s (12 atoms, 320 k-points, 7 steps) to 2.0 min (24 atoms, 108 k-points, 7 steps) on 16 vCPUs, summing to 3.7 min.", "r²SCAN single point, 6 runs (12 atoms): from 11 s (320 k-points, light settings) to 65 s (320 k-points, spin-polarised, light settings) on 4 vCPUs (Intel Xeon), summing to 2.7 min.", "r²SCAN single point, 26 runs (spin-polarised): from 8 s to 86 s (both of those: 12 atoms, 320 k-points, light settings) on 16 vCPUs, summing to 13 min.", "r²SCAN single point with band energies (12 atoms, 600 k-points, bands at 173 k-points, spin-polarised): 53 s on 16 vCPUs (Intel Xeon).", "Together these used 5.1 vCPU-hours."]}}